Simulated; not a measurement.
{"formula": "Y2Si2O7", "space_group": "P-1", "property": "relaxed structure and formation energy", "method": {"name": "r²SCAN", "program": "dft", "known_error": "On oxides and halides in our tests, it missed measured formation enthalpies by 0.07 eV per atom and volumes by 1% on average. Its competing phases and elements may have used any of our builds. Put on one zero, their energies agreed within 0.13 meV per atom in nine of ten, but about one magnetic run in fifty ended in another state."}, "notes": ["A learned potential took the relaxation's first steps, and DFT finished it. No distortion of lower symmetry was looked for, except any that an order of spins or orbitals brings, so the crystal may be unstable against one.", "The hull is built from a list of measured and predicted phases of these elements, in the same method. Most of those were relaxed by a learned potential and then loosely by DFT, which in a few left the potential's cell as it was.", "In our tests the cohesive energies of 22 transition metals missed by 0.4 eV per atom on average, and a compound carries its elements' errors in proportion.", "A label such as Y1 counts that element's sites, in the structure's order.", "The formation energy is relative to hcp Y (ferromagnetic in r²SCAN, unlike the real metal; the moments lower that metal by about 40 meV per Y atom), diamond Si and O₂ molecules.", "A real form can lie above another if it is made at high pressure or temperature. DFT can also misrank two forms, as r²SCAN puts rutile above anatase, and hcp Co above bcc.", "The gap in r²SCAN is typically 20 to 30% too narrow, by our tests."], "structure": {"cell": {"a": 6.608, "b": 6.637, "c": 12.031, "alpha": 94.32, "beta": 91.03, "gamma": 91.83}, "sites": [["Y", "2i", 0.0496, 0.328, 0.1155], ["Y", "2i", 0.1168, 0.0909, 0.3584], ["Y", "2i", 0.3278, 0.8264, 0.1086], ["Y", "2i", 0.3693, 0.219, 0.6332], ["Si", "2i", 0.1442, 0.6262, 0.3808], ["Si", "2i", 0.1549, 0.1486, 0.8844], ["Si", "2i", 0.3775, 0.7251, 0.5947], ["Si", "2i", 0.4882, 0.6659, 0.8247], ["O", "2i", -0.0001, 0.6671, 0.0816], ["O", "2i", 0.0026, 0.9858, 0.8145], ["O", "2i", 0.0372, 0.2283, 0.5753], ["O", "2i", 0.0738, 0.4176, 0.3122], ["O", "2i", 0.2274, 0.9041, 0.6233], ["O", "2i", 0.2318, 0.0841, 0.0041], ["O", "2i", 0.288, 0.7811, 0.3136], ["O", "2i", 0.2863, 0.5741, 0.4897], ["O", "2i", 0.3003, 0.7058, 0.9057], ["O", "2i", 0.3478, 0.212, 0.8141], ["O", "2i", 0.3548, 0.488, 0.1261], ["O", "2i", 0.3823, 0.1373, 0.2114], ["O", "2i", 0.402, 0.569, 0.6947], ["O", "2i", 0.4142, 0.1732, 0.447]], "relaxed_in": "r²SCAN", "before_relaxation": {"source": "a measured one from the Crystallography Open Database", "space_group": "P-1", "cell": {"a": 6.586, "b": 6.629, "c": 12.027, "alpha": 94.47, "beta": 90.93, "gamma": 91.77}, "sites": [["Y", "2i", 0.0514, 0.3313, 0.1162], ["Y", "2i", 0.114, 0.0933, 0.3583], ["Y", "2i", 0.3329, 0.8258, 0.1064], ["Y", "2i", 0.3723, 0.2181, 0.6317], ["Si", "2i", 0.1466, 0.6335, 0.3798], ["Si", "2i", 0.1538, 0.1519, 0.883], ["Si", "2i", 0.3778, 0.7225, 0.5945], ["Si", "2i", 0.4821, 0.663, 0.8232], ["O", "2i", 0.001, 0.6701, 0.0833], ["O", "2i", 0.0039, 0.9827, 0.8209], ["O", "2i", 0.0346, 0.2314, 0.572], ["O", "2i", 0.071, 0.4208, 0.3142], ["O", "2i", 0.2213, 0.8887, 0.6192], ["O", "2i", 0.2372, 0.0809, 0.0014], ["O", "2i", 0.2704, 0.7841, 0.3097], ["O", "2i", 0.2878, 0.5805, 0.4878], ["O", "2i", 0.309, 0.7072, 0.9113], ["O", "2i", 0.3399, 0.2125, 0.8064], ["O", "2i", 0.3559, 0.4842, 0.1248], ["O", "2i", 0.3872, 0.1472, 0.2085], ["O", "2i", 0.3956, 0.5752, 0.6899], ["O", "2i", 0.4142, 0.1767, 0.4524]]}}, "values": {"formation_energy_eV_per_atom": -3.498, "energy_above_hull_meV_per_atom": 7, "cohesive_energy_eV_per_atom": 6.9, "band_gap_eV": 5.46, "gap_is_direct": false, "least_direct_gap_eV": 5.6, "density_g_per_cm3": 4.37, "volume_Å3_per_atom": 11.95, "magnetic_order": "none", "dimensions_of_bonding": 3, "is_polar": false, "nearest_neighbours_Å": {"Si–O": 1.59, "Y–O": 2.19}, "neighbours": {"Y1": "7 O at 2.25 to 2.40 Å [1 more O at 2.84 Å]", "Y2": "8 O at 2.23 to 2.76 Å", "Y3": "9 O (8 at 2.28 to 2.69 and 1 at 3.29 Å) and 1 Si at 3.20 Å [2 more O at 3.91 to 3.99 Å]", "Y4": "6 O at 2.19 to 2.39 Å [3 more O at 3.08 to 3.11 Å]", "Si1, Si2, Si3 and Si4": "4 O at 1.59 to 1.73 Å [SiO₄ tetrahedron, angles 99 to 117°]", "O1 and O7": "1 Si at 1.65 Å and 3 Y at 2.34 to 2.52 Å", "O2": "1 Si at 1.63 Å and 3 Y (1 at 2.23, 1 at 2.32 and 1 at 2.69 Å)", "O3": "1 Si at 1.63 Å and 3 Y (1 at 2.29, 1 at 2.51 and 1 at 2.76 Å)", "O4, O5, O9, O10, O11 and O12": "1 Si at 1.59 to 1.63 Å and 2 Y at 2.19 to 2.54 Å", "O6": "1 Si at 1.61 Å and 3 Y (1 at 2.30, 1 at 2.39 and 1 at 3.29 Å)", "O8": "2 Si at 1.65 and 1.66 Å (130° apart)", "O13": "2 Si at 1.66 and 1.73 Å (119° apart) and 1 Y at 2.39 Å", "O14": "1 Si at 1.62 Å and 2 Y at 2.25 and 2.26 Å"}, "shortest_distances_of_other_pairs_Å": {"Si–Si": 2.91, "Y–Si": 3.04, "Y–Y": 3.45}, "lowest_mixture_of_other_formulas": [{"formula": "Y2SiO5", "space_group": "C2/c", "share_of_atoms": 0.727, "formation_energy_eV_per_atom": -3.656, "structure_is_from": "the Materials Project"}, {"formula": "SiO2", "space_group": "P3_221", "share_of_atoms": 0.273, "formation_energy_eV_per_atom": -3.021, "structure_is_from": "the Materials Project"}], "energy_above_that_mixture_meV_per_atom": -16}, "measured": ["Measured at an unlisted temperature: a = 6.586 Å, b = 6.629 Å, c = 12.027 Å, α = 94.47°, β = 90.93° and γ = 91.77° (Kahlenberg et al., Zeitschrift für anorganische und allgemeine Chemie 634, 1166, 2008; COD 1528618). The relaxed volume is 0.5% larger. In the measured cell, the relaxed fractional coordinates put every atom within 0.13 Å of its measured place.", "Measured: density 4.18 g/cm³ (α, theoretical (X-ray) density).", "Measured: volume 11.89 Å³/atom (diffraction)."], "notes_on_the_results": {"notes": ["Its formula gives only the ratio of its atoms. Judged by their distances, some form Si3O10 and SiO4 groups.", "Through its 6 to 9 O, each Y shares a face with 0 to 1 Y, edges with 3 to 5 Y and 0 to 2 Si, and corners with 1 Y and 5 to 7 Si. Through its 4 O, each Si shares edges with 0 to 3 Y, and corners with 5 to 7 Y and 0 to 2 Si (Si–O–Si 119 to 130°).", "The crystal lies 7 meV per atom above another structure of this formula, a measured one (COD 2013549) in space group C2/m. That structure has a formation energy of −3.505 eV per atom and 13.1 Å³ per atom, and is listed with 11 atoms in its primitive cell. On its own mesh of k-points, that structure's gap is 5.5 eV in r²SCAN.", "The relaxed crystal is itself among the listed phases, one from the Materials Project, and the Materials Project or the COD lists a sample in its space group.", "No moments survive from a start with parallel spins.", "The band gap is indirect, from the zone-boundary point k = (0, 0.5, −0.5) to Γ. The least direct gap lies at Γ. Here k is in the reciprocal axes of the conventional cell."]}, "run_times": {"relaxation_and_ground_state": ["The learned potential PET-MAD, first guess at the structure, which DFT may not use (44 atoms): 19 s on 4 vCPUs (AMD EPYC).", "r²SCAN single point, 2 runs (44 atoms): 45 s (18 k-points, spin-polarised) and 81 s (90 k-points) on 4 vCPUs (Intel Xeon 6975P-C).", "r²SCAN relaxation (44 atoms, 18 k-points, 7 steps): 4 s on one H100 GPU.", "r²SCAN single point with band energies (44 atoms, 18 k-points, bands at 107 k-points): 4 s on one H100 GPU.", "r²SCAN single point with band energies (44 atoms, 18 k-points, bands at 29 k-points): 33 s on 4 vCPUs (AMD EPYC 9R45).", "Together these used 12 vCPU-minutes and 7 s of an H100."]}}